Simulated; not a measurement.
{"formula": "Ca2RhSi3", "space_group": "Fmmm", "property": "optical response and colour of a metal", "method": {"name": "r²SCAN", "program": "dft", "known_error": "In our tests on 21 metals, its reflectance near 633 nm missed the measured one by 4 percentage points in the median, but by 19 to 28 in copper, TiN and AuAl₂, and in an earlier test by 38 in VN."}, "notes": ["The spectrum is that of independent particles, without local fields or spin–orbit coupling. The free electrons' damping isn't calculated, but taken as 0.1 eV. The transitions between bands are smeared by 0.1 eV, and their lifetimes, which would smooth peaks and dips, are left out.", "A reflectance is a flat surface's at normal incidence, and the colour is that of its mirror reflection in daylight. They and ε are means over polarisations. The film is free-standing and has that mean ε, and the sunlight is AM1.5G. The sphere is far smaller than the wavelength, and a value for a range is a mean over photon energy. The dip is the lowest clear local minimum from 390 to 750 nm, and its place is only rough.", "The lowest plasmon is taken as the first energy at which ε₁ rises through zero with an ε₂ under 2, or under 5 if that zero is sharp. The strongest peak of energy loss can lie far higher. Over 8 eV ε₁ often grazes zero, so the plasmon can be many eV wide, and another zero could have counted. Its energy hasn't been tested against measurement."], "structure": {"cell": {"a": 8.121, "b": 8.704, "c": 14.066}, "sites": [["Ca", "8f", 0.25, 0.25, 0.25], ["Ca", "8h", 0, 0.2446, 0], ["Rh", "8i", 0, 0, 0.1666], ["Si", "8i", 0, 0, 0.3308], ["Si", "16n", 0.2469, 0, 0.0845]], "relaxed_in": "r²SCAN", "starting_structure": "a calculated one from the Alexandria database"}, "values": {"unscreened_plasma_energy_of_free_electrons_eV": 3.74, "least_unscreened_plasma_energy_over_polarisations_eV": 1.68, "polarisation_of_plasmon_and_onset": "along a", "lowest_plasmon_eV": 14.16, "interband_onset_eV": null, "reflectance_percent": {"450 nm": 37, "550 nm": 44, "633 nm": 47, "650 nm": 47}, "permittivity_at_633_nm": {"ε1": -0.48, "ε2": 12}, "dip_in_reflectance": {"wavelength_nm": 450, "reflectance_percent": 37}, "interband_ε2": {"0.5 eV": 49, "0.75 eV": 45, "1 eV": 23, "1.25 eV": 12, "1.5 eV": 10, "2 eV": 11, "3 eV": 10, "5 eV": 5.4}, "plasmonic_quality_−ε1/ε2_at_633_nm": 0.04, "colour_CIELAB": {"L*": 72, "a*": 2, "b*": 7, "C*": 8}, "sunlight_absorbed_by_an_opaque_piece_percent": 49, "daylight_through_a_10_nm_film_percent": 43, "width_of_hyperbolic_range_eV": 0.5, "absorption_of_a_small_sphere_in_water_um2_per_um3": {"400 to 700 nm": 19, "700 to 1350 nm": 6.2}, "mean_interband_ε2_from_800_to_2500_nm": 27}, "ground_state": {"method": "r²SCAN", "program": "dft", "energy_above_hull_meV_per_atom": 77, "magnetic_order": "none"}, "notes_on_the_results": {"notes": ["The free electrons' plasma energy is 3.74 eV (4.5 along a, 1.7 along b and 4.3 along c). The plasmon is given for light polarised along a, where the crystal conducts best. That polarisation's ε₁ first rises through zero at 2.34 eV, but with an ε₂ of 9.5 that is too damped to count as a plasmon. The lowest zero that is sharp, or has little loss, is the plasmon at 14.16 eV.", "Up to 8 eV, the mean ε₂ of the transitions between bands has local peaks of 12 at 3.4 eV and 6.5 at 5.9 eV. For light polarised along a, the ε₂ of the transitions between bands is already over 1 at 0.3 eV, the lowest energy that is looked at, so no onset is given. A clear window, in which it stays under 1 just above the plasmon, is looked for only where the plasmon lies under 5 eV.", "At 633 nm, by axis, ε is −3.7 + 12i along a, 7.8 + 7.1i along b and −5.5 + 16i along c. Depending on the polarisation, it reflects 53% along a, 31% along b and 58% along c, a contrast of 27 points.", "Between 0.5 and 5 eV, a small sphere of it in water absorbs with its most prominent peak at 4.72 eV, where its cross-section for each volume is 79 μm² per μm³ and ε is −2.6 + 4.9i for the polarisation that absorbs most. The sphere's plasmon needs ε₁ near −3.5 and a small ε₂.", "From 0.94 eV to 1.44 eV the crystal is hyperbolic: ε₁ is negative for one polarisation and positive for another, and in both larger in size than ε₂. The loss matters least at 1.16 eV, where ε is −26 + 20i along a, 8.4 + 4.9i along b and −25 + 22i along c. Its lower end is set by the positive ε₁, and just beyond it ε is 6.0 + 6.1i along b. Its upper end is set by the negative ε₁, and just beyond it ε is −12 + 12i along c."]}, "run_times": {"this_property": ["r²SCAN single point with independent-particle optics (12 atoms, 243 k-points, 152 bands, k·p interpolation between the k-points): 2.4 min on 4 vCPUs (AMD EPYC)."]}}